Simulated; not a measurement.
{"formula": "Mn3In4Cl10", "space_group": "I4/mmm", "property": "orbital make-up of the electronic states", "method": {"name": "r²SCAN+U+rVV10 (U = 1.7 eV on Mn), with Löwdin's projections of the states", "program": "our DFT code", "known_error": "In our tests on eleven compounds of Cr to Ni, VASP's U, which acts on other orbitals than our DFT code's, gave the d states 1 to 9 points more of the valence edge, in one made the lowest empty state another band's, and moved the d states' centre up by up to 0.4 eV and the anion's p down by up to 0.6 in the five where those were compared, while another choice of orbitals often changes a share by 10 to 60% of itself."}, "notes": ["Our DFT code projects the states on free atoms' orbitals, made orthogonal by Löwdin's method, and our own script averages over energy, so counts and shares are approximate.", "A shell's centre is the mean energy of the middle 80% of its filled states, over all its element's atoms, and its marks are the means around their 10% and 90% points. Its count includes its share of the bonds, so a formally empty shell has one too.", "Energies are from the valence-band top, and states are counted down to −12 eV, or −17 for In 5s, In 5p and Cl 3p. A shell may have gaps between its marks, so its centre is a mean and needn't be a level. Weight in a distant band can pull a mark far out, and the centre too.", "The U lowers the filled states of the shell that it acts on and raises the empty ones, so these figures depend on its size.", "The shares of the highest filled and the lowest empty state are means over any states that are degenerate with them. Those within 0.3 eV can differ, since a flatter band nearby can outweigh that state.", "The rest of the states lies in shells that aren't named, such as most elements' outer s, or in no orbital, as between the atoms. Most metals' empty p shells aren't projected on, so their neighbours' counts and shares take in part of that weight.", "These states are calculated without spin–orbit coupling, which would split In 5p.", "The remaining notes are on the crystal's structure and ground state.", "In our tests on five chlorides and bromides, the gap in r²SCAN with a U was up to 1.5 eV too narrow.", "r²SCAN+U+rVV10 can choose the wrong magnetic order, or give one to a crystal that really has none."], "structure": {"cell": {"a": 4.986, "c": 35.444}, "sites": [["Mn", "2a", 0, 0, 0], ["Mn", "4e", 0, 0, 0.1424], ["In", "4e", 0, 0, 0.2988], ["In", "4e", 0, 0, 0.4315], ["Cl", "4c", 0, 0.5, 0], ["Cl", "4e", 0, 0, 0.0704], ["Cl", "4e", 0, 0, 0.212], ["Cl", "8g", 0, 0.5, 0.1388]], "relaxed_in": "r²SCAN+U+rVV10 (U = 1.7 eV on Mn)", "starting_structure": "a calculated one from the Alexandria database"}, "values": {"filled_shells": {"Mn 3d": {"electrons_per_atom": 5.2, "centre_eV": -3.03, "lower_mark_eV": -4.6, "upper_mark_eV": -0.9}, "In 5s": {"electrons_per_atom": 2.0, "centre_eV": -1.94, "lower_mark_eV": -4.4, "upper_mark_eV": -0.3}, "In 5p": {"electrons_per_atom": 0.7, "centre_eV": null, "lower_mark_eV": null, "upper_mark_eV": -1.6}, "Cl 3p": {"electrons_per_atom": 5.6, "centre_eV": -2.62, "lower_mark_eV": -4.6, "upper_mark_eV": -1.1}}, "shares_within_0.3_eV_of_the_valence_band_top_percent": {"Cl 3p": 47, "In 5s": 40, "Mn 3d": 10, "In 5p": 1, "the rest": 2}, "shares_within_0.3_eV_of_the_conduction_band_bottom_percent": {"In 5p": 80, "Mn 3d": 5, "Cl 3p": 3, "In 5s": 1, "the rest": 10}, "shares_of_the_highest_filled_state_percent": {"Cl 3p": 46, "In 5s": 43, "Mn 3d": 9, "the rest": 2}, "shares_of_the_lowest_empty_state_percent": {"In 5p": 87, "Cl 3p": 2, "the rest": 10}}, "ground_state": {"method": "r²SCAN+U+rVV10", "program": "our DFT code", "energy_above_hull_meV_per_atom": 33, "magnetic_order": "antiferromagnetic"}, "notes_on_the_results": {"notes": ["Part of In 5p lies far down, among the s bands, which pull its lower mark down to −15.0 eV, and can pull its centre too, which comes out at −5.01 eV, so neither is given as a value."]}, "run_times": {"this_property": ["Our DFT code, r²SCAN+U+rVV10 single point with density of states (34 atoms, 4×4×4 k-mesh, 8×8×8 k-mesh for the density of states, spin-polarised): 9.1 min on 16 vCPUs (Intel Xeon)."]}}